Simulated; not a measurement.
{"formula": "VFe3Ni4", "space_group": "I4/mmm", "property": "orbital make-up of the electronic states", "method": {"name": "r²SCAN, with Löwdin's projections of the states", "program": "our DFT code", "known_error": "In our tests on 61 crystals, our DFT code and VASP agreed within 0.05 eV on a centre and 1 point on a share nine times in ten, but another choice of orbitals often changes a share by 10 to 60% of itself, and typically moves a centre by 0.1 eV, or by 0.3 for an early metal's d and 0.7 for a metal's p."}, "notes": ["Our DFT code projects the states on free atoms' orbitals, made orthogonal by Löwdin's method, and our own script averages over energy, so counts and shares are approximate.", "A shell's centre is the mean energy of the middle 80% of its filled states, over all its element's atoms, and its marks are the means around their 10% and 90% points. Its count includes its share of the bonds, so a formally empty shell has one too.", "Energies are from the Fermi level, and states are counted down to −12 eV, or −17 for V 3d. A shell may have gaps between its marks, so its centre is a mean and needn't be a level. Weight in a distant band can pull a mark far out, and the centre too.", "Densities of states are of both spins, and are converged to about 5%, except beside narrow peaks and in dips. Those at the Fermi level are averaged over about 0.1 eV, so beside a steep edge they take in its tail.", "The rest of the states lies in shells that aren't named, such as most elements' outer s, or in no orbital, as between the atoms. Most metals' empty p shells aren't projected on, so their neighbours' counts and shares take in part of that weight.", "The remaining notes are on the crystal's structure and ground state.", "r²SCAN puts the magnetic metals Cr, Fe and Co too low in energy beside many of their compounds, so one that has been made can seem unstable, most of all where that element is among its competing phases.", "r²SCAN can give a metal moments that are too large, or that the real one lacks, and can choose the wrong order."], "values": {"filled_shells": {"V 3d": {"electrons_per_atom": 4.0, "centre_eV": -2.59, "lower_mark_eV": -4.7, "upper_mark_eV": -0.5}, "Fe 3d": {"electrons_per_atom": 6.7, "centre_eV": -3.07, "lower_mark_eV": -5.0, "upper_mark_eV": -0.9}, "Ni 3d": {"electrons_per_atom": 8.8, "centre_eV": -2.42, "lower_mark_eV": -4.2, "upper_mark_eV": -1.1}}, "states_at_the_fermi_level_per_eV_per_atom": 0.51, "mean_states_per_eV_per_atom_in_ranges_from_the_fermi_level": {"−1.5 to 0 eV": 1.17, "−0.3 to 0 eV": 0.59, "0 to 0.3 eV": 0.52, "0 to 1.5 eV": 0.95}, "shares_at_the_fermi_level_percent": {"Fe 3d": 34, "Ni 3d": 31, "V 3d": 18, "the rest": 17}, "states_at_the_fermi_level_per_eV_per_atom_of_its_element": {"V 3d": 0.73, "Fe 3d": 0.47, "Ni 3d": 0.31}}, "structure": {"cell": {"a": 3.533, "c": 14.459}, "sites": [["V", "2a", 0, 0, 0], ["Fe", "2b", 0, 0, 0.5], ["Fe", "4e", 0, 0, 0.2518], ["Ni", "8g", 0, 0.5, 0.1248]], "relaxed_in": "r²SCAN", "starting_structure": "a calculated one from the Alexandria database"}, "ground_state": {"method": "r²SCAN", "program": "our DFT code", "energy_above_hull_meV_per_atom": 22, "magnetic_order": "ferrimagnetic"}, "notes_on_the_results": {"notes": ["Within 1.5 eV of the Fermi level the density of states, per eV and atom and averaged over about 0.1 eV, is highest (2.28) at −1.45 eV. Within 1.5 eV of the Fermi level it is lowest (0.49) at +0.15 eV."]}, "run_times": {"this_property": ["Our DFT code, r²SCAN single point with density of states (8 atoms, 10×10×10 k-mesh, 19×19×19 k-mesh for the density of states, spin-polarised): 58 s on 16 vCPUs (AMD EPYC)."]}}